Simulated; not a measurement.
{"formula": "SiC", "crystal": "3C-SiC", "space_group": "F-43m", "property": "how much a point defect lowers the lattice thermal conductivity", "of": {"defect": "Ni between the atoms", "charge": 0, "unpaired_electrons": 0, "masses_amu": {"Ni": 58.7}, "1e20_per_cm3_as_percent_of_the_atoms": 0.1}, "series": ["Defects between the atoms in 3C-SiC, at a charge of 0, as scatterers of heat", "Ni between the atoms in 3C-SiC, at each charge, as a scatterer of heat", "Ni between the atoms in different crystals, at a charge of 0, as a scatterer of heat"], "method": {"programs": "VASP 6.6.1 for the forces, phono3py 4.13 for three-phonon scattering and the Boltzmann equation, FourPhonon 1.3 for four-phonon scattering, and our own scripts for the sum over the three lowest branches, isotope scattering (by Tamura's formula), relaxations, force constants and T-matrix", "steps": ["The defect's spin and starting structure were taken from a separate search of ours in VASP, among several structures. By that search's energies in r²SCAN, set against HSE06's band edges, this is its stable charge for Fermi levels from 0.68 to 2.23 eV above the valence-band top, in a gap of 2.23 eV.", "It was relaxed in r²SCAN in supercells of 64 and 216 sites, and from r²SCAN's structure in HSE06 and in PBEsol in 64, each at that method's own lattice constants. Since one k-point can distort a defect in the small supercell, r²SCAN relaxed it there with 4 symmetric ones, and the force that one alone then leaves was taken out of the other two methods' relaxations. Its distances and stretching constants are given for the large supercell in r²SCAN, and for the small one in the other two.", "In each of those, force constants were calculated for the guest and its first neighbours, and for any far-moved or spin-bearing atoms and their neighbours, by moves of ±0.02 Å, with symmetry used for equivalent atoms. HSE06 and PBEsol take the change from the small supercell to the large one from r²SCAN. Further out, to about 8 Å, the change in the force constants comes from the defect's strain and the pure crystal's third-order constants.", "Each phonon's rate of scattering is the T-matrix's, which holds to all orders for one defect in an endless crystal (after Mingo and others, 2010). It's averaged over the defect's orientations, multiplied by the concentration, and added to the phonon's other rates. A rate that is given for a frequency is a weighted mean over the phonons within about 12% of it, each scaled to it as the fourth power (or within about 20% and as the square, for the pure crystal's). So near a sharp resonance it can be far from the rate at that very frequency. Mass and bonds interfere, so their separate parts don't add up to the whole. A resonance here is a frequency at which one scattering channel's phase shift rises through an odd multiple of π/2, where that channel scatters as strongly as it can. It may be sharp or very broad, and is counted only if the shift goes on by at least 0.1π before it falls back. The shifts are found with the crystal's spectrum smoothed over about 0.2% of its highest frequency, so a resonance that needs a sharper feature of that spectrum, such as a flat band's edge, isn't counted. In 200 tests on coarser grids of frequencies and wavevectors, 96% gave the same result within 3%. In the others the lowest resonance moved by up to 60%, or was found on only one grid.", "The pure crystal was relaxed in each method, at 0 K and with no thermal expansion. HSE06's was relaxed in r²SCAN with the hybrid's change in the forces and stress added, as found in a supercell of 64 atoms.", "Its harmonic force constants come from moving each atom by ±0.02 Å, in r²SCAN in a supercell of 216 atoms. HSE06's and PBEsol's are those, plus the method's own difference from r²SCAN in 64 atoms. Each supercell has one k-point, away from Γ, and a cutoff of 420 eV. The dipoles' long-range part has VASP's Born charges in PBEsol, and the electronic permittivity in r²SCAN from our DFT code. It's multiplied by 1.02 in HSE06 and 0.92 in PBEsol, as fitted to their distant force constants.", "Its third- and fourth-order constants were fitted to the forces in small, randomly shaken supercells, in r²SCAN and in PBEsol. HSE06 has no fit of its own. It takes r²SCAN's, with the third order multiplied by 1.02, the ratio of the two methods' cubic forces in one shaken supercell.", "The conductivity is the lattice's alone, with three-phonon, four-phonon and natural isotope scattering, and is a mean over directions unless one is named. Relaxation times were summed over a mesh of 29,791 wavevectors, except in the three lowest branches, which our own script summed over 6,000 distinct ones that crowd towards Γ. There the three- and four-phonon rates are interpolated, with the three-phonon ones near Γ calculated on meshes two and four times as fine. For longer waves than were calculated, both are taken to fall as the square of the frequency. What the full solution of the Boltzmann equation adds to the relaxation times' result was taken from a mesh of 9,261 wavevectors, and the tunnelling between branches was added."], "known_error": "This method missed our pass mark against measurements at 300 K. For 11 impurities that give few free carriers, r²SCAN's added thermal resistivity is typically off by a factor of 1.6, either way, where the mark was 1.5. The worst three are off by 2.5 to 3, and the conductivity itself typically by 22%. Of 21 pairs of their samples that differ clearly, 15 are in the right order. A twelfth impurity gave no result. No interstitial is in that check. The change in the force constants is cut off beyond the nearest atoms, in every method alike. Against r²SCAN's own forces for a frozen sound wave, on ten dopants, that put the bonds' part of the scattering off by about 10% in the middle of the acoustic band, and by a typical factor of 1.5 (2.7 at worst) at the lowest frequencies tested, either way. Against published calculations of 12 defects, r²SCAN's added resistivity is within 40% for nine. For three shallow dopants it's about two to four times smaller than theirs, which we haven't explained."}, "results": {"r²SCAN": {"mean_conductivity_at_300_K_W_per_m_K": {"pure": 477, "1e17 per cm³": 474, "1e18 per cm³": 454, "1e19 per cm³": 375, "1e20 per cm³": 214, "1e21 per cm³": 72.1}, "defects_per_cm3_that_lower_it_by": {"a tenth": 2.7e+18, "half": 7.3e+19}, "with_1e20_defects_per_cm3": {"fall_at_300_K_percent": 55, "added_thermal_resistivity_at_300_K_m_K_per_kW": 2.6, "conductivity_at_300_K_with_part_of_the_scattering_W_per_m_K": {"the change of the bonds alone, as if the guest had no mass": 324}, "other_conductivities_W_per_m_K": {"at 200 K": {"pure": 921, "with_defects": 298}, "at 400 K": {"pure": 317, "with_defects": 169}, "at 600 K": {"pure": 190, "with_defects": 120}, "with boundaries that limit free paths to 20 nm, at 300 K": {"pure": 37.9, "with_defects": 31.6}, "with boundaries that limit free paths to 100 nm, at 300 K": {"pure": 115, "with_defects": 72.2}, "with boundaries that limit free paths to 1000 nm, at 300 K": {"pure": 282, "with_defects": 120}}, "below_which_half_of_the_heat_is_carried_by_relaxation_times_at_300_K": {"frequency_THz": {"pure": 5.7}, "free_path_nm": {"pure": 470}}, "mean_scattering_rates_of_phonons_at_300_K_per_ns": {"2 THz": {"by_the_defects": 0.53, "by_their_bonds_alone": 0.084, "in_the_pure_crystal": 1.9}, "3 THz": {"by_the_defects": 4.9, "by_their_bonds_alone": 0.47, "in_the_pure_crystal": 9.2}, "4 THz": {"by_the_defects": 59, "by_their_bonds_alone": 1.7, "in_the_pure_crystal": 8.1}, "6 THz": {"by_the_defects": 130, "by_their_bonds_alone": 11, "in_the_pure_crystal": 25}, "8 THz": {"by_the_defects": 57, "by_their_bonds_alone": 45, "in_the_pure_crystal": 28}, "12 THz": {"by_the_defects": 48, "by_their_bonds_alone": 50, "in_the_pure_crystal": 100}}}, "lowest_resonance": {"frequency_THz": 4.9}, "the_guest's_neighbours": [{"to": "4 C", "distance_Å": 1.98, "stretching_constant_eV_per_Å2": 9.6}, {"to": "6 Si", "distance_Å": 2.26, "stretching_constant_eV_per_Å2": 4.7}], "principal_stiffnesses_against_moving_that_atom_alone_eV_per_Å2": {"Ni": [13.9, 13.9, 13.9]}}, "HSE06": {"mean_conductivity_at_300_K_W_per_m_K": {"pure": 517, "1e17 per cm³": 514, "1e18 per cm³": 490, "1e19 per cm³": 399, "1e20 per cm³": 224, "1e21 per cm³": 75.1}, "defects_per_cm3_that_lower_it_by": {"a tenth": 2.4e+18, "half": 6.6e+19}, "with_1e20_defects_per_cm3": {"fall_at_300_K_percent": 57, "added_thermal_resistivity_at_300_K_m_K_per_kW": 2.5, "conductivity_at_300_K_with_part_of_the_scattering_W_per_m_K": {"the change of the bonds alone, as if the guest had no mass": 351}, "other_conductivities_W_per_m_K": {"at 200 K": {"pure": 986, "with_defects": 309}, "at 400 K": {"pure": 344, "with_defects": 177}, "at 600 K": {"pure": 207, "with_defects": 126}, "with boundaries that limit free paths to 20 nm, at 300 K": {"pure": 39.1, "with_defects": 32.6}, "with boundaries that limit free paths to 100 nm, at 300 K": {"pure": 121, "with_defects": 75.6}, "with boundaries that limit free paths to 1000 nm, at 300 K": {"pure": 305, "with_defects": 127}}, "below_which_half_of_the_heat_is_carried_by_relaxation_times_at_300_K": {"frequency_THz": {"pure": 5.8}, "free_path_nm": {"pure": 510}}, "mean_scattering_rates_of_phonons_at_300_K_per_ns": {"2 THz": {"by_the_defects": 0.51, "by_their_bonds_alone": 0.073, "in_the_pure_crystal": 1.9}, "3 THz": {"by_the_defects": 4.8, "by_their_bonds_alone": 0.41, "in_the_pure_crystal": 8.5}, "4 THz": {"by_the_defects": 55, "by_their_bonds_alone": 1.5, "in_the_pure_crystal": 7.4}, "6 THz": {"by_the_defects": 130, "by_their_bonds_alone": 10, "in_the_pure_crystal": 22}, "8 THz": {"by_the_defects": 59, "by_their_bonds_alone": 42, "in_the_pure_crystal": 28}, "12 THz": {"by_the_defects": 47, "by_their_bonds_alone": 47, "in_the_pure_crystal": 91}}}, "lowest_resonance": {"frequency_THz": 4.9}, "the_guest's_neighbours": [{"to": "4 C", "distance_Å": 1.98, "stretching_constant_eV_per_Å2": 9.9}, {"to": "6 Si", "distance_Å": 2.25, "stretching_constant_eV_per_Å2": 4.6}], "principal_stiffnesses_against_moving_that_atom_alone_eV_per_Å2": {"Ni": [13.8, 13.8, 13.8]}}, "PBEsol": {"mean_conductivity_at_300_K_W_per_m_K": {"pure": 463, "1e17 per cm³": 460, "1e18 per cm³": 439, "1e19 per cm³": 355, "1e20 per cm³": 198, "1e21 per cm³": 68.7}, "defects_per_cm3_that_lower_it_by": {"a tenth": 2.4e+18, "half": 6.4e+19}, "with_1e20_defects_per_cm3": {"fall_at_300_K_percent": 57, "added_thermal_resistivity_at_300_K_m_K_per_kW": 2.9, "conductivity_at_300_K_with_part_of_the_scattering_W_per_m_K": {"the change of the bonds alone, as if the guest had no mass": 317}, "other_conductivities_W_per_m_K": {"at 200 K": {"pure": 892, "with_defects": 281}, "at 400 K": {"pure": 306, "with_defects": 155}, "at 600 K": {"pure": 182, "with_defects": 110}, "with boundaries that limit free paths to 20 nm, at 300 K": {"pure": 37.5, "with_defects": 30.8}, "with boundaries that limit free paths to 100 nm, at 300 K": {"pure": 113, "with_defects": 69.0}, "with boundaries that limit free paths to 1000 nm, at 300 K": {"pure": 279, "with_defects": 114}}, "below_which_half_of_the_heat_is_carried_by_relaxation_times_at_300_K": {"frequency_THz": {"pure": 5.5}, "free_path_nm": {"pure": 510}}, "mean_scattering_rates_of_phonons_at_300_K_per_ns": {"2 THz": {"by_the_defects": 0.58, "by_their_bonds_alone": 0.086, "in_the_pure_crystal": 2.6}, "3 THz": {"by_the_defects": 5.3, "by_their_bonds_alone": 0.49, "in_the_pure_crystal": 8.7}, "4 THz": {"by_the_defects": 58, "by_their_bonds_alone": 1.8, "in_the_pure_crystal": 7.2}, "6 THz": {"by_the_defects": 130, "by_their_bonds_alone": 12, "in_the_pure_crystal": 25}, "8 THz": {"by_the_defects": 73, "by_their_bonds_alone": 47, "in_the_pure_crystal": 32}, "12 THz": {"by_the_defects": 38, "by_their_bonds_alone": 44, "in_the_pure_crystal": 100}}}, "lowest_resonance": {"frequency_THz": 5.0}, "the_guest's_neighbours": [{"to": "4 C", "distance_Å": 1.98, "stretching_constant_eV_per_Å2": 9.3}, {"to": "6 Si", "distance_Å": 2.26, "stretching_constant_eV_per_Å2": 4.8}], "principal_stiffnesses_against_moving_that_atom_alone_eV_per_Å2": {"Ni": [13.7, 13.7, 13.7]}}}, "agreement": "At 300 K, 1e20 of these defects per cm³ lower the mean conductivity by 55% in r²SCAN, 57% in HSE06 and 57% in PBEsol. So the methods agree closely on the added resistivity, whose largest value is 1.14 times the smallest. The lowest resonance is at 4.9 THz in r²SCAN, 4.9 THz in HSE06 and 5.0 THz in PBEsol.", "structure": {"host": {"cell_in_Å": {"r²SCAN": {"a": 4.354}, "HSE06": {"a": 4.344}, "PBEsol": {"a": 4.358}}, "sites_in_r²SCAN": [["Si", "4a", 0.0, 0.0, 0.0], ["C", "4c", 0.25, 0.25, 0.25]], "starting_structure": "a measured one from the Crystallography Open Database"}, "the_guest's_place_in_r²SCAN_as_fractions_of_the_cell": [0.5, 0.0, 0.0], "nearby_atoms_in_r²SCAN_in_Å_from_the_guest_with_x_along_a_and_y_in_the_plane_of_a_and_b": [["Ni", 0.0, 0.0, 0.0], ["C", -1.15, 1.14, 1.15], ["C", 1.14, -1.15, 1.15], ["C", -1.15, -1.15, -1.14], ["C", 1.14, 1.14, -1.14], ["Si", -2.26, 0.0, 0.0], ["Si", 0.0, 2.26, 0.0], ["Si", 0.0, 0.0, 2.26], ["Si", 0.0, -2.26, 0.0], ["Si", 2.26, 0.0, 0.0], ["Si", 0.0, 0.0, -2.26]]}, "notes": {"on all the methods": ["These values are for this defect alone, spread at random, with no clusters or precipitates. The higher concentrations may be far more than the crystal can dissolve.", "Spin–orbit coupling is left out.", "In r²SCAN, the added resistivity at 1e20 per cm³ changes by 5.4% without the finest mesh of wavevectors, by relaxation times.", "The pure crystal's own force constants and scattering rates were calculated once beforehand, in 93 core-hours, which the runs below leave out."]}, "run_times": ["r²SCAN relaxation in VASP, 2 runs (65 to 217 atoms): 482 to 1,494 s each on 32 vCPUs (AMD EPYC, Intel Xeon).", "r²SCAN relaxation in VASP (65 atoms): 163 s on 16 vCPUs (Intel Xeon).", "r²SCAN force constants in VASP (65 atoms): 533 s on 16 vCPUs (AMD EPYC).", "the change in the force constants, and the supercell's stability, 4 runs: 1 to 2 s each on 4 vCPUs (AMD EPYC, Intel Xeon).", "r²SCAN force constants in VASP, 3 runs (217 atoms): 892 to 1,319 s each on 32 vCPUs (AMD EPYC).", "the T-matrix, and the Boltzmann equation in phono3py, 3 runs: 352 to 490 s each on 16 vCPUs (AMD EPYC).", "the scattering's phase shifts, for any resonances, 3 runs: 63 to 71 s each on 16 vCPUs (AMD EPYC, Intel Xeon).", "HSE06 relaxation in VASP (65 atoms): 634 s on 16 vCPUs (AMD EPYC).", "HSE06 force constants in VASP (65 atoms): 2,575 s on 16 vCPUs (AMD EPYC).", "PBEsol relaxation in VASP (65 atoms): 57 s on 16 vCPUs (AMD EPYC).", "PBEsol force constants in VASP (65 atoms): 276 s on 16 vCPUs (AMD EPYC)."]}